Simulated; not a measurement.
{"series": "on α-cristobalite SiO₂(101) with 4.9 single silanols per nm²: first a precursor of Si binds at O–H and loses Cl as HCl; and in this step NH₃ replaces the grafted group's Cl with NH₂, releasing HCl", "what_changes": "the rest of the precursor", "about": "These values are gathered from the members' own records, and the series may have further members that aren't given here. A pair of members is compared in the methods that have both. The methods disagree on it if two put it in opposite orders, each by more than any stated margin, and it's otherwise too close to tell if one is within that margin. Signs are counted likewise. A percentage is null where the mean size is within the margin. Agreement between methods doesn't show that they're right.", "quantities": [{"quantity": "the barrier from the lowest earlier minimum on the surface to the saddle, in eV", "methods_and_checks": ["Plane-wave PAW DFT on slabs in the DFT code, with no zero-point terms. A learned potential proposed the structures, r²SCAN+rVV10 converged them, and any other method is a single point on those. This sort of step missed our check against measurements. Against 4 measured apparent activation energies, of silanes with silica's OH and of water with Al–CH₃, with zero-point terms added, r²SCAN+rVV10 was off by 0.27 eV on average (31% of their mean size), and too low in 2. On the same structures the error was 0.26 eV (30%) in HSE06-D3(BJ), 0.28 eV (33%) in rev-vdW-DF2, 0.48 eV (56%) in RPBE. Of 5 differences over 0.3 eV between those cases, r²SCAN+rVV10 had the right sign in 3, and was off by 0.45 eV (55%) on average. One reference was measured in supercritical CO₂, and one is our slope through two measured rates. No barrier of a metal precursor, or on a nitride, was checked. As a rough test of energies, one molecule's ligand exchanges in r²SCAN+rVV10 released this share of a whole cycle's measured heat, which includes the film's condensation: 72% for Al₂O₃. RPBE has no dispersion term, so can put a state that dispersion binds, as it does a large adsorbed molecule, far too high. The methods' agreement is therefore also counted without it. A value “on a cluster” is a hybrid's on the slab, corrected to the named method on a cluster that is cut from it, and so isn't independent of that hybrid's."], "members": [{"member": "SiCl₄", "r²SCAN+rVV10": 0.58, "CCSD(T) on a cluster": 0.66, "HSE06-D3(BJ)": 0.6, "rev-vdW-DF2": 0.62, "RPBE": 0.67, "ωB97M-V": 0.64}, {"member": "SiHCl₃", "r²SCAN+rVV10": 0.49, "CCSD(T) on a cluster": 0.64, "HSE06-D3(BJ)": 0.53, "rev-vdW-DF2": 0.43, "RPBE": 0.67, "ωB97M-V": 0.67}, {"member": "Si₂Cl₆", "note": "Only a part of the step has a saddle."}], "agreement": {"margin": 0.03, "all methods but CCSD(T) on a cluster and RPBE": {"on_each_member's_sign": {"agree": 2, "disagree": 0}, "on_each_pair's_order": {"agree": 0, "disagree": 0, "too_close_to_tell": 1}}, "all methods": {"on_each_member's_sign": {"agree": 2, "disagree": 0}, "on_each_pair's_order": {"agree": 0, "disagree": 0, "too_close_to_tell": 1}}, "HSE06-D3(BJ) against r²SCAN+rVV10": {"on_each_member's_sign": {"agree": 2, "disagree": 0}, "on_each_pair's_order": {"agree": 1, "disagree": 0}, "mean_difference": 0.03, "mean_absolute_difference_as_percent_of_the_mean_size": 5.6, "mean_absolute_difference_in_changes_between_members_as_percent_of_their_mean_size": 22.2}, "rev-vdW-DF2 against r²SCAN+rVV10": {"on_each_member's_sign": {"agree": 2, "disagree": 0}, "on_each_pair's_order": {"agree": 1, "disagree": 0}, "mean_difference": -0.01, "mean_absolute_difference_as_percent_of_the_mean_size": 9.3, "mean_absolute_difference_in_changes_between_members_as_percent_of_their_mean_size": 111.1}, "ωB97M-V against r²SCAN+rVV10": {"on_each_member's_sign": {"agree": 2, "disagree": 0}, "on_each_pair's_order": {"agree": 0, "disagree": 0, "too_close_to_tell": 1}, "mean_difference": 0.12, "mean_absolute_difference_as_percent_of_the_mean_size": 22.4, "mean_absolute_difference_in_changes_between_members_as_percent_of_their_mean_size": 133.3}, "CCSD(T) on a cluster against r²SCAN+rVV10": {"on_each_member's_sign": {"agree": 2, "disagree": 0}, "on_each_pair's_order": {"agree": 0, "disagree": 0, "too_close_to_tell": 1}, "mean_difference": 0.115, "mean_absolute_difference_as_percent_of_the_mean_size": 21.5, "mean_absolute_difference_in_changes_between_members_as_percent_of_their_mean_size": 77.8}, "RPBE against r²SCAN+rVV10": {"on_each_member's_sign": {"agree": 2, "disagree": 0}, "on_each_pair's_order": {"agree": 0, "disagree": 0, "too_close_to_tell": 1}, "mean_difference": 0.135, "mean_absolute_difference_as_percent_of_the_mean_size": 25.2, "mean_absolute_difference_in_changes_between_members_as_percent_of_their_mean_size": 100.0}}}, {"quantity": "the largest rise on the whole way from the reactants to the products, any desorption included, in eV", "methods_and_checks": ["Plane-wave PAW DFT on slabs in the DFT code, with no zero-point terms. A learned potential proposed the structures, r²SCAN+rVV10 converged them, and any other method is a single point on those. This sort of step missed our check against measurements. Against 4 measured apparent activation energies, of silanes with silica's OH and of water with Al–CH₃, with zero-point terms added, r²SCAN+rVV10 was off by 0.27 eV on average (31% of their mean size), and too low in 2. On the same structures the error was 0.26 eV (30%) in HSE06-D3(BJ), 0.28 eV (33%) in rev-vdW-DF2, 0.48 eV (56%) in RPBE. Of 5 differences over 0.3 eV between those cases, r²SCAN+rVV10 had the right sign in 3, and was off by 0.45 eV (55%) on average. One reference was measured in supercritical CO₂, and one is our slope through two measured rates. No barrier of a metal precursor, or on a nitride, was checked. As a rough test of energies, one molecule's ligand exchanges in r²SCAN+rVV10 released this share of a whole cycle's measured heat, which includes the film's condensation: 72% for Al₂O₃. RPBE has no dispersion term, so can put a state that dispersion binds, as it does a large adsorbed molecule, far too high. The methods' agreement is therefore also counted without it. A value “on a cluster” is a hybrid's on the slab, corrected to the named method on a cluster that is cut from it, and so isn't independent of that hybrid's."], "members": [{"member": "SiCl₄", "r²SCAN+rVV10": 0.78, "CCSD(T) on a cluster": 0.69, "HSE06-D3(BJ)": 0.76, "rev-vdW-DF2": 0.74, "RPBE": 0.67, "ωB97M-V": 0.72}, {"member": "SiHCl₃", "r²SCAN+rVV10": 0.93, "CCSD(T) on a cluster": 0.79, "HSE06-D3(BJ)": 0.91, "rev-vdW-DF2": 0.81, "RPBE": 0.67, "ωB97M-V": 0.86}, {"member": "Si₂Cl₆", "note": "Its own record lists a doubt.", "r²SCAN+rVV10": 1.07, "CCSD(T) on a cluster": 0.96, "HSE06-D3(BJ)": 1.08, "rev-vdW-DF2": 0.98, "RPBE": 0.6, "ωB97M-V": 1.03}], "agreement": {"margin": 0.03, "all methods but CCSD(T) on a cluster and RPBE": {"on_each_member's_sign": {"agree": 3, "disagree": 0}, "on_each_pair's_order": {"agree": 3, "disagree": 0}}, "all methods": {"on_each_member's_sign": {"agree": 3, "disagree": 0}, "on_each_pair's_order": {"agree": 0, "disagree": 2, "too_close_to_tell": 1}}, "HSE06-D3(BJ) against r²SCAN+rVV10": {"on_each_member's_sign": {"agree": 3, "disagree": 0}, "on_each_pair's_order": {"agree": 3, "disagree": 0}, "mean_difference": -0.01, "mean_absolute_difference_as_percent_of_the_mean_size": 1.8, "mean_absolute_difference_in_changes_between_members_as_percent_of_their_mean_size": 10.3}, "rev-vdW-DF2 against r²SCAN+rVV10": {"on_each_member's_sign": {"agree": 3, "disagree": 0}, "on_each_pair's_order": {"agree": 3, "disagree": 0}, "mean_difference": -0.0833, "mean_absolute_difference_as_percent_of_the_mean_size": 9.0, "mean_absolute_difference_in_changes_between_members_as_percent_of_their_mean_size": 27.6}, "ωB97M-V against r²SCAN+rVV10": {"on_each_member's_sign": {"agree": 3, "disagree": 0}, "on_each_pair's_order": {"agree": 3, "disagree": 0}, "mean_difference": -0.0567, "mean_absolute_difference_as_percent_of_the_mean_size": 6.1, "mean_absolute_difference_in_changes_between_members_as_percent_of_their_mean_size": 10.3}, "CCSD(T) on a cluster against r²SCAN+rVV10": {"on_each_member's_sign": {"agree": 3, "disagree": 0}, "on_each_pair's_order": {"agree": 3, "disagree": 0}, "mean_difference": -0.113, "mean_absolute_difference_as_percent_of_the_mean_size": 12.2, "mean_absolute_difference_in_changes_between_members_as_percent_of_their_mean_size": 17.2}, "RPBE against r²SCAN+rVV10": {"on_each_member's_sign": {"agree": 3, "disagree": 0}, "on_each_pair's_order": {"agree": 0, "disagree": 2, "too_close_to_tell": 1}, "mean_difference": -0.28, "mean_absolute_difference_as_percent_of_the_mean_size": 30.2, "mean_absolute_difference_in_changes_between_members_as_percent_of_their_mean_size": 124.1}}}, {"quantity": "the saddle's energy from the gas, in eV", "methods_and_checks": ["Plane-wave PAW DFT on slabs in the DFT code, with no zero-point terms. A learned potential proposed the structures, r²SCAN+rVV10 converged them, and any other method is a single point on those. This sort of step missed our check against measurements. Against 4 measured apparent activation energies, of silanes with silica's OH and of water with Al–CH₃, with zero-point terms added, r²SCAN+rVV10 was off by 0.27 eV on average (31% of their mean size), and too low in 2. On the same structures the error was 0.26 eV (30%) in HSE06-D3(BJ), 0.28 eV (33%) in rev-vdW-DF2, 0.48 eV (56%) in RPBE. Of 5 differences over 0.3 eV between those cases, r²SCAN+rVV10 had the right sign in 3, and was off by 0.45 eV (55%) on average. One reference was measured in supercritical CO₂, and one is our slope through two measured rates. No barrier of a metal precursor, or on a nitride, was checked. As a rough test of energies, one molecule's ligand exchanges in r²SCAN+rVV10 released this share of a whole cycle's measured heat, which includes the film's condensation: 72% for Al₂O₃. RPBE has no dispersion term, so can put a state that dispersion binds, as it does a large adsorbed molecule, far too high. The methods' agreement is therefore also counted without it. A value “on a cluster” is a hybrid's on the slab, corrected to the named method on a cluster that is cut from it, and so isn't independent of that hybrid's."], "members": [{"member": "SiCl₄", "r²SCAN+rVV10": -0.16, "CCSD(T) on a cluster": 0.01, "HSE06-D3(BJ)": -0.11, "rev-vdW-DF2": -0.08, "RPBE": 0.31, "ωB97M-V": -0.03}, {"member": "SiHCl₃", "r²SCAN+rVV10": -0.26, "CCSD(T) on a cluster": 0.02, "HSE06-D3(BJ)": -0.2, "rev-vdW-DF2": -0.21, "RPBE": 0.36, "ωB97M-V": 0.0}, {"member": "Si₂Cl₆", "note": "Only a part of the step has a saddle."}], "agreement": {"margin": 0.03, "all methods but CCSD(T) on a cluster and RPBE": {"on_each_member's_sign": {"agree": 0, "disagree": 0, "too_close_to_tell": 2}, "on_each_pair's_order": {"agree": 0, "disagree": 0, "too_close_to_tell": 1}}, "all methods": {"on_each_member's_sign": {"agree": 0, "disagree": 2}, "on_each_pair's_order": {"agree": 0, "disagree": 1}}, "HSE06-D3(BJ) against r²SCAN+rVV10": {"on_each_member's_sign": {"agree": 2, "disagree": 0}, "on_each_pair's_order": {"agree": 1, "disagree": 0}, "mean_difference": 0.055, "mean_absolute_difference_as_percent_of_the_mean_size": 26.2, "mean_absolute_difference_in_changes_between_members_as_percent_of_their_mean_size": 10.0}, "rev-vdW-DF2 against r²SCAN+rVV10": {"on_each_member's_sign": {"agree": 2, "disagree": 0}, "on_each_pair's_order": {"agree": 1, "disagree": 0}, "mean_difference": 0.065, "mean_absolute_difference_as_percent_of_the_mean_size": 31.0, "mean_absolute_difference_in_changes_between_members_as_percent_of_their_mean_size": 30.0}, "ωB97M-V against r²SCAN+rVV10": {"on_each_member's_sign": {"agree": 0, "disagree": 0, "too_close_to_tell": 2}, "on_each_pair's_order": {"agree": 0, "disagree": 0, "too_close_to_tell": 1}, "mean_difference": 0.195, "mean_absolute_difference_as_percent_of_the_mean_size": 92.9, "mean_absolute_difference_in_changes_between_members_as_percent_of_their_mean_size": 130.0}, "CCSD(T) on a cluster against r²SCAN+rVV10": {"on_each_member's_sign": {"agree": 0, "disagree": 0, "too_close_to_tell": 2}, "on_each_pair's_order": {"agree": 0, "disagree": 0, "too_close_to_tell": 1}, "mean_difference": 0.225, "mean_absolute_difference_as_percent_of_the_mean_size": 107.1, "mean_absolute_difference_in_changes_between_members_as_percent_of_their_mean_size": 110.0}, "RPBE against r²SCAN+rVV10": {"on_each_member's_sign": {"agree": 0, "disagree": 2}, "on_each_pair's_order": {"agree": 0, "disagree": 1}, "mean_difference": 0.545, "mean_absolute_difference_as_percent_of_the_mean_size": 259.5, "mean_absolute_difference_in_changes_between_members_as_percent_of_their_mean_size": 150.0}}}, {"quantity": "the adsorption energy, in eV", "methods_and_checks": ["Plane-wave PAW DFT on slabs in the DFT code, with no zero-point terms. A learned potential proposed the structures, r²SCAN+rVV10 converged them, and any other method is a single point on those. This sort of step missed our check against measurements. Against 4 measured apparent activation energies, of silanes with silica's OH and of water with Al–CH₃, with zero-point terms added, r²SCAN+rVV10 was off by 0.27 eV on average (31% of their mean size), and too low in 2. On the same structures the error was 0.26 eV (30%) in HSE06-D3(BJ), 0.28 eV (33%) in rev-vdW-DF2, 0.48 eV (56%) in RPBE. Of 5 differences over 0.3 eV between those cases, r²SCAN+rVV10 had the right sign in 3, and was off by 0.45 eV (55%) on average. One reference was measured in supercritical CO₂, and one is our slope through two measured rates. No barrier of a metal precursor, or on a nitride, was checked. As a rough test of energies, one molecule's ligand exchanges in r²SCAN+rVV10 released this share of a whole cycle's measured heat, which includes the film's condensation: 72% for Al₂O₃. RPBE has no dispersion term, so can put a state that dispersion binds, as it does a large adsorbed molecule, far too high. The methods' agreement is therefore also counted without it. A value “on a cluster” is a hybrid's on the slab, corrected to the named method on a cluster that is cut from it, and so isn't independent of that hybrid's."], "members": [{"member": "SiCl₄", "r²SCAN+rVV10": -0.74, "CCSD(T) on a cluster": -0.61, "HSE06-D3(BJ)": -0.72, "rev-vdW-DF2": -0.65, "RPBE": -0.11, "ωB97M-V": -0.67}, {"member": "SiHCl₃", "r²SCAN+rVV10": -0.75, "CCSD(T) on a cluster": -0.62, "HSE06-D3(BJ)": -0.72, "rev-vdW-DF2": -0.64, "RPBE": -0.11, "ωB97M-V": -0.67}, {"member": "Si₂Cl₆", "note": "Its own record lists a doubt.", "r²SCAN+rVV10": -0.91, "CCSD(T) on a cluster": -0.81, "HSE06-D3(BJ)": -0.91, "rev-vdW-DF2": -0.84, "RPBE": -0.31, "ωB97M-V": -0.87}], "agreement": {"margin": 0.03, "all methods but CCSD(T) on a cluster and RPBE": {"on_each_member's_sign": {"agree": 3, "disagree": 0}, "on_each_pair's_order": {"agree": 2, "disagree": 0, "too_close_to_tell": 1}}, "all methods": {"on_each_member's_sign": {"agree": 3, "disagree": 0}, "on_each_pair's_order": {"agree": 2, "disagree": 0, "too_close_to_tell": 1}}, "HSE06-D3(BJ) against r²SCAN+rVV10": {"on_each_member's_sign": {"agree": 3, "disagree": 0}, "on_each_pair's_order": {"agree": 2, "disagree": 0, "too_close_to_tell": 1}, "mean_difference": 0.0167, "mean_absolute_difference_as_percent_of_the_mean_size": 2.1, "mean_absolute_difference_in_changes_between_members_as_percent_of_their_mean_size": 17.6}, "rev-vdW-DF2 against r²SCAN+rVV10": {"on_each_member's_sign": {"agree": 3, "disagree": 0}, "on_each_pair's_order": {"agree": 2, "disagree": 0, "too_close_to_tell": 1}, "mean_difference": 0.09, "mean_absolute_difference_as_percent_of_the_mean_size": 11.3, "mean_absolute_difference_in_changes_between_members_as_percent_of_their_mean_size": 23.5}, "ωB97M-V against r²SCAN+rVV10": {"on_each_member's_sign": {"agree": 3, "disagree": 0}, "on_each_pair's_order": {"agree": 2, "disagree": 0, "too_close_to_tell": 1}, "mean_difference": 0.0633, "mean_absolute_difference_as_percent_of_the_mean_size": 7.9, "mean_absolute_difference_in_changes_between_members_as_percent_of_their_mean_size": 23.5}, "CCSD(T) on a cluster against r²SCAN+rVV10": {"on_each_member's_sign": {"agree": 3, "disagree": 0}, "on_each_pair's_order": {"agree": 2, "disagree": 0, "too_close_to_tell": 1}, "mean_difference": 0.12, "mean_absolute_difference_as_percent_of_the_mean_size": 15.0, "mean_absolute_difference_in_changes_between_members_as_percent_of_their_mean_size": 17.6}, "RPBE against r²SCAN+rVV10": {"on_each_member's_sign": {"agree": 3, "disagree": 0}, "on_each_pair's_order": {"agree": 2, "disagree": 0, "too_close_to_tell": 1}, "mean_difference": 0.623, "mean_absolute_difference_as_percent_of_the_mean_size": 77.9, "mean_absolute_difference_in_changes_between_members_as_percent_of_their_mean_size": 23.5}}}, {"quantity": "the reaction energy, in eV", "methods_and_checks": ["Plane-wave PAW DFT on slabs in the DFT code, with no zero-point terms. A learned potential proposed the structures, r²SCAN+rVV10 converged them, and any other method is a single point on those. This sort of step missed our check against measurements. Against 4 measured apparent activation energies, of silanes with silica's OH and of water with Al–CH₃, with zero-point terms added, r²SCAN+rVV10 was off by 0.27 eV on average (31% of their mean size), and too low in 2. On the same structures the error was 0.26 eV (30%) in HSE06-D3(BJ), 0.28 eV (33%) in rev-vdW-DF2, 0.48 eV (56%) in RPBE. Of 5 differences over 0.3 eV between those cases, r²SCAN+rVV10 had the right sign in 3, and was off by 0.45 eV (55%) on average. One reference was measured in supercritical CO₂, and one is our slope through two measured rates. No barrier of a metal precursor, or on a nitride, was checked. As a rough test of energies, one molecule's ligand exchanges in r²SCAN+rVV10 released this share of a whole cycle's measured heat, which includes the film's condensation: 72% for Al₂O₃. RPBE has no dispersion term, so can put a state that dispersion binds, as it does a large adsorbed molecule, far too high. The methods' agreement is therefore also counted without it. A value “on a cluster” is a hybrid's on the slab, corrected to the named method on a cluster that is cut from it, and so isn't independent of that hybrid's."], "members": [{"member": "SiCl₄", "r²SCAN+rVV10": -0.05, "HSE06-D3(BJ)": -0.03, "rev-vdW-DF2": -0.06, "RPBE": 0.06, "ωB97M-V": -0.05}, {"member": "SiHCl₃", "r²SCAN+rVV10": 0.04, "HSE06-D3(BJ)": 0.06, "rev-vdW-DF2": 0.03, "RPBE": 0.17, "ωB97M-V": 0.05}, {"member": "Si₂Cl₆", "note": "Its own record lists a doubt.", "r²SCAN+rVV10": 0.15, "CCSD(T) on a cluster": 0.15, "HSE06-D3(BJ)": 0.18, "rev-vdW-DF2": 0.14, "RPBE": 0.19, "ωB97M-V": 0.16}], "agreement": {"margin": 0.03, "all methods but RPBE and CCSD(T) on a cluster": {"on_each_member's_sign": {"agree": 1, "disagree": 0, "too_close_to_tell": 2}, "on_each_pair's_order": {"agree": 3, "disagree": 0}}, "all methods": {"on_each_member's_sign": {"agree": 1, "disagree": 1, "too_close_to_tell": 1}, "on_each_pair's_order": {"agree": 2, "disagree": 0, "too_close_to_tell": 1}}, "HSE06-D3(BJ) against r²SCAN+rVV10": {"on_each_member's_sign": {"agree": 2, "disagree": 0, "too_close_to_tell": 1}, "on_each_pair's_order": {"agree": 3, "disagree": 0}, "mean_difference": 0.0233, "mean_absolute_difference_as_percent_of_the_mean_size": 29.2, "mean_absolute_difference_in_changes_between_members_as_percent_of_their_mean_size": 5.0}, "rev-vdW-DF2 against r²SCAN+rVV10": {"on_each_member's_sign": {"agree": 2, "disagree": 0, "too_close_to_tell": 1}, "on_each_pair's_order": {"agree": 3, "disagree": 0}, "mean_difference": -0.01, "mean_absolute_difference_as_percent_of_the_mean_size": 12.5, "mean_absolute_difference_in_changes_between_members_as_percent_of_their_mean_size": 0.0}, "ωB97M-V against r²SCAN+rVV10": {"on_each_member's_sign": {"agree": 3, "disagree": 0}, "on_each_pair's_order": {"agree": 3, "disagree": 0}, "mean_difference": 0.00667, "mean_absolute_difference_as_percent_of_the_mean_size": 8.3, "mean_absolute_difference_in_changes_between_members_as_percent_of_their_mean_size": 5.0}, "RPBE against r²SCAN+rVV10": {"on_each_member's_sign": {"agree": 2, "disagree": 1}, "on_each_pair's_order": {"agree": 2, "disagree": 0, "too_close_to_tell": 1}, "mean_difference": 0.0933, "mean_absolute_difference_as_percent_of_the_mean_size": 116.7, "mean_absolute_difference_in_changes_between_members_as_percent_of_their_mean_size": 45.0}}}]}